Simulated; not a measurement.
{"formula": "Sc3MnPd2", "space_group": "Pmmm", "property": "orbital make-up of the electronic states", "method": {"name": "r²SCAN, with Löwdin's projections of the states", "program": "our DFT code", "known_error": "In our tests on 61 crystals, our DFT code and VASP agreed within 0.05 eV on a centre and 1 point on a share nine times in ten, but another choice of orbitals often changes a share by 10 to 60% of itself, and typically moves a centre by 0.1 eV, or by 0.3 for an early metal's d and 0.7 for a metal's p."}, "notes": ["Our DFT code projects the states on free atoms' orbitals, made orthogonal by Löwdin's method, and our own script averages over energy, so counts and shares are approximate.", "A shell's centre is the mean energy of the middle 80% of its filled states, over all its element's atoms, and its marks are the means around their 10% and 90% points. Its count includes its share of the bonds, so a formally empty shell has one too.", "Energies are from the Fermi level, and states are counted down to −12 eV, or −17 for Sc 3d. A shell may have gaps between its marks, so its centre is a mean and needn't be a level. Weight in a distant band can pull a mark far out, and the centre too.", "Densities of states are of both spins, and are converged to about 5%, except beside narrow peaks and in dips. Those at the Fermi level are averaged over about 0.1 eV, so beside a steep edge they take in its tail.", "The rest of the states lies in shells that aren't named, such as most elements' outer s, or in no orbital, as between the atoms. Most metals' empty p shells aren't projected on, so their neighbours' counts and shares take in part of that weight.", "The d shell of Sc is wide enough to take in part of the neighbours' states, so its weight in the filled states and at the Fermi level can be too high.", "The remaining notes are on the crystal's structure and ground state.", "r²SCAN can give a metal moments that are too large, or that the real one lacks, and can choose the wrong order."], "structure": {"cell": {"a": 3.303, "b": 6.673, "c": 9.897}, "sites": [["Sc", "1a", 0, 0, 0], ["Sc", "1e", 0, 0.5, 0], ["Sc", "2q", 0, 0, 0.3193], ["Sc", "2r", 0, 0.5, 0.3368], ["Mn", "2p", 0.5, 0.2156, 0.5], ["Pd", "4v", 0.5, 0.2585, 0.1611]], "relaxed_in": "r²SCAN", "starting_structure": "a calculated one from the Alexandria database"}, "values": {"filled_shells": {"Sc 3d": {"electrons_per_atom": 1.8, "centre_eV": -2.03, "lower_mark_eV": -4.3, "upper_mark_eV": -0.3}, "Mn 3d": {"electrons_per_atom": 5.6, "centre_eV": -2.74, "lower_mark_eV": -3.6, "upper_mark_eV": -0.9}, "Pd 4d": {"electrons_per_atom": 9.3, "centre_eV": -3.71, "lower_mark_eV": -4.5, "upper_mark_eV": -2.6}}, "states_at_the_fermi_level_per_eV_per_atom": 0.68, "mean_states_per_eV_per_atom_in_ranges_from_the_fermi_level": {"−1.5 to 0 eV": 0.63, "−0.3 to 0 eV": 0.62, "0 to 0.3 eV": 0.78, "0 to 1.5 eV": 1.13}, "shares_at_the_fermi_level_percent": {"Sc 3d": 51, "Mn 3d": 15, "Pd 4d": 8, "the rest": 26}, "states_at_the_fermi_level_per_eV_per_atom_of_its_element": {"Sc 3d": 0.69, "Mn 3d": 0.61, "Pd 4d": 0.16}}, "ground_state": {"method": "r²SCAN", "program": "our DFT code", "energy_above_hull_meV_per_atom": 33, "magnetic_order": "ferromagnetic"}, "notes_on_the_results": {"notes": ["Within 1.5 eV of the Fermi level the density of states, per eV and atom and averaged over about 0.1 eV, is highest (1.56) at +1.15 eV. Within 1.5 eV of the Fermi level it is lowest (0.38) at the lower end of that range.", "The remaining notes are on the crystal's structure and ground state.", "The crystal's relaxation began in space group P4/mmm with 6 atoms in the primitive cell, and didn't keep that symmetry."]}, "run_times": {"this_property": ["Our DFT code, r²SCAN single point with density of states (24 atoms, 132 k-points, 700-point k-mesh for the density of states, spin-polarised): 4.7 min on 16 vCPUs (AMD EPYC)."]}}